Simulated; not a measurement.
{"property": "adsorption energy", "adsorbate": "ClF3", "adsorbate_name": "chlorine trifluoride", "adsorbate_formula": "ClF3", "surface": "bare NiSi(010), in the setting Pnma, whose b is the shortest axis", "series": ["Adsorption of fluorinating gases on bare NiSi(010), in the setting Pnma, whose b is the shortest axis, changing the gas", "Adsorption of the compounds MF3 on bare NiSi(010), in the setting Pnma, whose b is the shortest axis, changing the central atom M", "Adsorption of ClF3 on bare silicides and aluminides, changing the compound"], "definition": "The energy of the slab with one adsorbate, less those of the relaxed clean slab and the free adsorbate, so that a negative one means binding. It has no zero-point, thermal or spin–orbit term.", "method": "Plane-wave PAW DFT, with a dipole correction and Gaussian smearing of 0.2 eV, extrapolated to none. r²SCAN+rVV10 relaxed the slabs at a cutoff of 570 eV with a shifted 2×2 mesh, and their energies are single points with a shifted 3×3 mesh. rev-vdW-DF2 and vdW-DF2 each relaxed the lowest structure and its references again, with no search of its own (so a looser form may be lower in it) and with the slab scaled to its own lattice, at 510 eV (570 for vdW-DF2). The free adsorbate is in a box, at Γ with 0.01 eV of smearing. The DFT code's cutoffs are the middle of a smooth edge, and its single points have its search for lower electronic states. The slab's runs have no spin.", "slab": "The slab was cut from the bulk crystal, with 5 atomic layers. The lowest 2 are held at the bulk's places. Its cell has 40 Ni and 40 Si, and one adsorbate on one side, which is 0.89 per nm².", "search": "The learned potential PET-MAD with D3 and another learned potential proposed poses from 208 starts and 48 further moves. DFT took a few steps in 10 trials, and went on to relax 4. The search was for the whole molecule, and didn't look for its reactions, whose products may lie much lower. Starts were put in contact, so a barrier may lie between the gas and a structure here.", "known_errors": "This sort of face wasn't checked against measurements. On others r²SCAN+rVV10 mostly bound small adsorbates too strongly, with mean errors of 23% for atoms, radicals and CO on bare metals, 31% for other molecules there and 41% on bare conducting compounds. Against the RPA on its own structures, on Cu, Ru, Mo and TiN, r²SCAN+rVV10 bound molecules more strongly by 0.42 eV on average (44%, in 38 cases), and atoms and radicals by 0.45 eV (12%, in 17). rev-vdW-DF2 did so by 21% and 13%. In 70 random cases, two searches that were at least as thorough as this one differed by over 0.05 eV in five (by up to 1.2 eV, or about 50%), and in a sixth only one of them found a minimum with the molecule whole. So a lower structure is missed in a few per cent or more. In 25 cases, 1.3 to 2 times the area moved the energy by 0.02 eV on average (1%), and 0.19 at most. On ten metallic faces two more held layers moved CO's and O's energies by 0.06 eV on average (2%), and by 0.13 at most.", "notes": ["This five-layer slab takes a (1×2) distortion of up to 0.5 Å, which is calculated and not a measured one, and an adsorbate can change it.", "The energies here count from a higher, metastable form."], "outcome": "No start stayed whole when DFT relaxed it, even one that began with no bond to the surface, so there is no value for the whole adsorbate. The rest is for the lowest product of those starts or of the same at other sites, which needn't be the lowest that there is.", "energy_of_that_product_eV": {"r²SCAN+rVV10": -14.14, "rev-vdW-DF2": null, "vdW-DF2": -12.81}, "why_null": {"rev-vdW-DF2": "In that functional the slab distorted far from the adsorbate, so its energy isn't that of binding alone."}, "agreement": "The 2 functionals agree on the sign. They span 1.33 eV, or 9% of r²SCAN+rVV10's value.", "in_r²SCAN+rVV10": {"geometry": {"about": "A bond here is a distance within 0.4 Å of the sum of two covalent radii, or 0.3 Å with H.", "binding": "It is split into Cl (bonded to the surface's Si) and 3 × F (bonded to the surface's Si). Within the adsorbate 3 Cl–F bonds opened.", "bonds_to_the_surface": {"adsorbate F (which had bonds to 1 Cl) to surface Si": {"ang": [1.6, 1.6, 1.6], "bond_index_ICOBI": [0.63, 0.63, 0.63]}, "adsorbate Cl (which had bonds to 3 F) to surface Si": {"ang": [2.06], "bond_index_ICOBI": [0.86]}}, "height_of_its_lowest_F_over_the_outermost_Ni_and_Si_ang": 1.63, "largest_move_in_the_slab_but_for_H_ang": {"Ni": 0.14}, "shortest_distance_to_its_periodic_images_ang": 2.96}, "rVV10's_term_within_the_whole_eV": -0.25, "bader_charges_e": {"net_on_the_adsorbate's_atoms": -3.37, "at_its_closest_bonds_before_and_after": {"adsorbate F (which had bonds to 1 Cl)": [-0.37, -0.88], "adsorbate Cl (which had bonds to 3 F)": [1.31, -0.74], "surface Si": [0.28, 1.08]}}, "dipole_of_the_free_adsorbate_debye": 0.57, "work_function_clean_and_covered_eV": [4.81, 5.47], "other_relaxed_structures": [{"binding": "It is split into Cl (bonded to the surface's Ni) and 3 × F (bonded to the surface's Si). Within the adsorbate 3 Cl–F bonds opened.", "energy_from_the_same_zero_eV": -13.48}], "structure": {"about": "In Å, from the slab's nearest atom, with z along the outward normal.", "cell_ang": [[10.179, 0.0, 0.0], [0.0, 11.095, 0.0], [0.0, 0.0, 28.0]], "adsorbate": ["Cl 2.91 2.19 1.98", "F 5.51 0.51 1.47", "F 0.29 0.53 1.48", "F -2.20 2.13 1.47"], "nearest_atoms_of_the_slab": ["Si 0.00 0.00 0.00", "Si -2.53 2.68 0.00", "Si 5.12 -0.01 0.01", "Si 2.56 2.69 0.01", "Ni -1.55 1.04 -1.49", "Ni 6.09 1.65 -1.49", "Ni 1.00 1.64 -1.48", "Ni -1.69 -1.49 -0.17", "Ni -4.23 4.17 -0.16", "Ni 5.99 -2.25 -0.30", "Ni 3.41 -1.48 -0.16", "Ni 0.89 -2.24 -0.29", "Ni -1.65 4.92 -0.29", "Si 6.99 -0.55 -1.53", "Si -0.65 3.23 -1.52", "Si 1.90 -0.55 -1.51", "Ni 3.54 1.04 -1.46", "Ni 0.86 4.17 -0.16", "Ni 3.44 4.94 -0.29"]}}, "as_the_other_functionals_relaxed_it": {"vdW-DF2": {"lattice_longer_by_percent": 4.0, "bond_from_its_F_to_Si_ang": 1.63, "clean_slab's_largest_move_from_r²SCAN+rVV10's_scaled_one_ang": 0.5}}, "orbital_levels_from_the_vacuum_eV": {"about": "An empty level within 1.2 eV of the vacuum is left out.", "r²SCAN+rVV10": {"free_adsorbate": {"highest_filled": -8.42, "lowest_empty": -4.98}}}, "runs_below": "They are those on the slab with its adsorbate, and any that ran out of memory. The references' had like inputs, and are left out with their warnings. The first steps were stopped after six on purpose, which the DFT code can call a failure.", "run_times": ["relaxations with a learned potential, and not DFT (84 atoms): 25 s on one shared H100.", "search for poses with the learned potential PET-MAD-S 1.6.0 and D3 (84 atoms): 1,063 s on 16 vCPUs (AMD EPYC).", "r²SCAN+rVV10 first steps from several poses in the DFT code, 3 runs (84 atoms): 440 to 1,263 s each on 8 vCPUs (AMD EPYC, Intel Xeon).", "r²SCAN+rVV10 relaxation, 3 runs (84 atoms): 201 to 1,193 s each on 8 vCPUs (AMD EPYC).", "run in the DFT code that needed more memory: 549 s on 8 vCPUs (Intel Xeon).", "r²SCAN+rVV10 single point (84 atoms): 314 s on 16 vCPUs (AMD EPYC).", "r²SCAN+rVV10 single point (84 atoms): 349 s on 8 vCPUs (AMD EPYC).", "rev-vdW-DF2 relaxation (84 atoms): 258 s on 8 vCPUs (Intel Xeon).", "rev-vdW-DF2 single point (84 atoms): 90 s on 8 vCPUs (AMD EPYC).", "vdW-DF2 relaxation (84 atoms): 263 s on 8 vCPUs (Intel Xeon).", "vdW-DF2 single point (84 atoms): 303 s on 8 vCPUs (Intel Xeon)."]}